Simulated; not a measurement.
{"formula": "CaFeSi2O6", "space_group": "C2/c", "property": "the thermal expansion, the Grüneisen parameter, and the volume and bulk modulus when warm", "method": {"name": "quasi-harmonic phonons, starting from the crystal as relaxed in r²SCAN+U (U = 2.5 eV on Fe)", "program": "The DFT code; the learned potential PET-OMat", "settings": {"functional": "r2SCAN+U", "axes": false}, "run_in": "r²SCAN+U", "by_quantity": ["bulk modulus: r²SCAN+U, Reuss's bound at 300 K", "Grüneisen parameter: r²SCAN+U, quasi-harmonic to first order, at 300 K", "heat capacity: r²SCAN+U, quasi-harmonic to first order, at constant pressure, with the electrons' part, if any, at 300 K", "linear thermal expansion: r²SCAN+U, quasi-harmonic to first order, at 300 K; a mean over directions", "mean linear thermal expansion: r²SCAN+U, quasi-harmonic to first order; a mean over directions"], "in_general": "Phonons at a few wavevectors are calculated with the crystal pulled and pushed, after relaxing it in the chosen functional. Grüneisen's relation gives the expansion, at the volume of 0 K. Further anharmonicity and magnetic disorder are left out. For 50 simple crystals at 300 K, PBEsol and r²SCAN were typically 5–10% off measurement, and one time in ten a quarter off (Adachi, 2009; Corruccini and Gniewek, 1961; others). The DFT code gives the forces and stresses. Our own scripts take the compliance and the phonons by finite differences, and sum over the modes. Learned potentials, on structures that they relaxed, usually guide the choice of wavevectors and swelling.", "caveats": ["Learned potentials only chose its wavevectors and screened its stability.", "Here the full approximation takes each frequency as a straight line in the strain. In our test on seven cubic crystals, a fifth to a third of its rise over the first-order value came from that simplification.", "This first-order formula was chosen here over the full quasi-harmonic one because it matched measured expansions better, and this crystal may have been among those compared."]}, "values": {"mean_linear_thermal_expansion_at_300_K_by_r²SCAN+U_in_10⁻⁶/K": 11.0, "mean_linear_thermal_expansion_from_300_to_1000_K_by_r²SCAN+U_in_10⁻⁶/K": 12.4, "mean_Grüneisen_parameter_at_300_K_by_r²SCAN+U": 1.42, "thermal_pressure_coefficient_at_300_K_by_r²SCAN+U_in_MPa/K": 3.54, "Reuss_bulk_modulus_at_300_K_by_r²SCAN+U_in_GPa": "102.7 (and 112.2 at 0 K without vibrations)", "heat_capacity_at_constant_pressure_at_300_K_by_r²SCAN+U_in_J/(K·mol_of_atoms)": 17.3, "volume_at_300_K_with_vibrations_by_r²SCAN+U_in_Å³_per_atom": "11.47 (and 11.31 without them)", "mean_linear_thermal_expansion_at_300_K_in_the_full_quasi-harmonic_approximation_by_r²SCAN+U_in_10⁻⁶/K": 12.5, "share_of_the_positive_part_of_the_expansion_at_300_K_that_modes_with_a_negative_Grüneisen_parameter_cancel_by_r²SCAN+U_in_%": 0}, "structure": {"cell": {"a": 9.85, "b": 9.031, "c": 5.256, "beta": 104.67}, "sites": [["Ca", "4e", 0, 0.1999, 0.25], ["Fe", "4e", 0, 0.5911, 0.25], ["Si", "8f", 0.2118, 0.0927, 0.7658], ["O", "8f", 0.1199, 0.4085, 0.1545], ["O", "8f", 0.1359, 0.2461, 0.6751], ["O", "8f", 0.15, 0.0199, 0.0061]], "relaxed_in": "r²SCAN+U (U = 2.5 eV on Fe)", "starting_structure": "a measured one from the Crystallography Open Database"}, "notes_on_the_results": {"notes": ["Thermal expansion, quasi-harmonic to first order, in the DFT code with r²SCAN+U. The phonons are frozen waves at one special wavevector, in a supercell of 80 atoms, with the crystal pulled and pushed by up to 0.8%. The wavevectors were chosen by the learned potential PET-OMat, which gives 10.5 × 10⁻⁶/K for the mean coefficient, on a structure that the potential relaxed and DFT didn't. In our tests such a set typically missed a denser one's mean coefficient by 1%, and one time in ten by 4%.", "At 300 K the mean linear coefficient is 11.0 × 10⁻⁶/K. The mean coefficient is 6.7 at 100 K, 9.7 at 200 K, 11.7 at 400 K, 12.2 at 500 K, 12.6 at 700 K, 12.9 at 1000 K and 13.1 at 1300 K, and averages 12.4 from 300 to 1000 K. The modes and the stiffness are kept as at 0 K, so a real crystal's coefficient usually rises further when hot.", "At 300 K the coefficient is the mean Grüneisen parameter, 1.42, times the heat capacity, 2.49 J/(K cm³), over three times the bulk modulus, 107.0 GPa by Reuss's bound, all at the volume that zero-point motion gives at 0 K. The first two multiply to the thermal pressure coefficient, by which the pressure rises at fixed volume: 3.54 MPa/K. The full quasi-harmonic approximation, which lets the crystal soften as it swells, gives 12.5 × 10⁻⁶/K, and in insulators tends to overshoot. Here the full approximation takes each frequency as a straight line in the strain. In our test on seven cubic crystals, a fifth to a third of its rise over the first-order value came from that simplification.", "The lowest third of the modes, at 179 cm⁻¹ on average and with 41% of their kinetic energy on O, have a Grüneisen parameter of 2.30, and add 8.1 × 10⁻⁶/K to the mean coefficient. For the middle third (365 cm⁻¹, 73% on O) those are 0.78 and 2.3, and for the highest (817 cm⁻¹, 67% on O) 0.47 and 0.6. In our test, a finer set of wavevectors typically moved such a parameter by under 0.1, but by up to 0.4, and a frequency by up to 6%. No mode at these wavevectors has a negative Grüneisen parameter.", "Zero-point motion changes the static crystal's volume by +0.79%, and warming to 300 K by a further +0.67%, which makes 11.47 Å³ per atom. That takes the bulk modulus from the static crystal's 112.2 GPa to 102.7. The heat capacity at 300 K is 17.1 J/(K·mol of atoms) at constant volume, and 17.3 at constant pressure.", "The calculated modes' frequencies follow, in cm⁻¹ at the volume of 0 K, with each one's Grüneisen parameter under an even pressure in brackets. At q = (1, 0, 1/2): 2 × 74 (10), 2 × 132 (1.04), 2 × 140 (2.18), 2 × 158 (0.74), 2 × 169 (1.54), 2 × 184 (1.45), 2 × 198 (1.92), 2 × 217 (1.42), 2 × 250 (0.69), 2 × 267 (1.12), 2 × 276 (0.79), 2 × 299 (1.09), 2 × 308 (0.78), 2 × 317 (1.25), 2 × 338 (0.87), 2 × 379 (0.75), 2 × 404 (0.67), 2 × 421 (0.67), 2 × 439 (0.34), 2 × 472 (0.45), 2 × 534 (0.31), 2 × 541 (0.33), 2 × 623 (0.51), 2 × 674 (0.60), 2 × 904 (0.69), 2 × 915 (0.56), 2 × 949 (0.43), 2 × 979 (0.48), 2 × 982 (0.53), 2 × 1066 (0.61). Here q is in the reciprocal axes of the conventional cell.", "In DFT the crystal is stable at the wavevectors that were calculated, near the volume that zero-point motion gives it, and hasn't been tested elsewhere. It is stable throughout the zone in the learned potential PET-OMat, on a structure that the potential relaxed and DFT didn't. Left out are defects, melting and other changes of phase, and any anharmonicity beyond the modes' shift with strain. The spins keep their order at 0 K, so what its loss does to the volume, which makes Invar and other magnets shrink, is left out too."], "on_the_method": {"caveats": ["The wavevectors were chosen by the learned potential PET-OMat, which gives 10.5 × 10⁻⁶/K for the mean coefficient, on a structure that the potential relaxed and DFT didn't. In our tests such a set typically missed a denser one's mean coefficient by 1%, and one time in ten by 4%.", "For the middle third (365 cm⁻¹, 73% on O) those are 0.78 and 2.3, and for the highest (817 cm⁻¹, 67% on O) 0.47 and 0.6. In our test, a finer set of wavevectors typically moved such a parameter by under 0.1, but by up to 0.4, and a frequency by up to 6%."]}}, "run_times": {"this_calculation": ["The learned potential PET-OMat, relaxation, and quasi-harmonic phonons in supercells (20-atom unit cell): 80 s on 4 vCPUs (AMD EPYC).", "r²SCAN+U single point, 70 runs (spin-polarised): from 40 s (40 atoms, 48 k-points) to 13 min (80 atoms, 18 k-points) on 16 vCPUs, summing to 4.4 h.", "Together these used 70 vCPU-hours."]}}